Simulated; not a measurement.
{"film": "CuAl2", "face": "θ-CuAl₂(101)", "precursor": "Cu(dmap)2", "co_reactants": ["AlI3", "H2"], "abbreviations": {"Hdmap": "1-dimethylamino-2-propanol, C5H13NO", "dmap": "1-dimethylamino-2-propoxide, C5H12NO"}, "about": "A calculated cycle of thermal atomic layer deposition (ALD), in growth on one face of the film itself, so it says nothing of nucleation on another material. Its values are calculated, and use a measurement only where they say so. The precursor and the process may never have been tried, and volatility wasn't calculated. * marks an adsorbed species, (g) a gas and (s) a solid. Formulas show which atoms are joined, and no multiple bonds.", "caveat": "In rev-vdW-DF2's tests of this slab with Cl, CO and an adatom, a finer k-mesh than the energies' moved an energy of adsorption by up to 0.03 eV (2.5%), a wider cell (where the site was the same) by 0.01 eV (1.1%), and more held layers by 0.11 eV (10.4%), where the percentages are of those energies' mean size. By rev-vdW-DF2's static energies this ending would take up more Al even at the film's Al-poor limit, so a lone fragment here binds to a face that would probably be partly covered. The film is taken to be this form of the crystal, though it may grow in another, or be amorphous.", "series": ["Thermal ALD on θ-CuAl₂(101) with AlI3 and then H2, in which the metal's precursor changes", "Thermal ALD on θ-CuAl₂(101) from Cu(dmap)2, in which the co-reactant changes", "Thermal ALD from Cu(dmap)2 and AlI3 and then H2, in which the film or its face changes"], "conditions": "Cu(dmap)2 at 10 Pa for 2 s, then AlI3 at 100 Pa for 10 s, then H2 at 100 Pa for 10 s, each followed by 5 s in vacuum. Single AlI3 units are in equilibrium with larger molecules, which are taken to land as such units with no barrier.", "method": {"slab": "The slab was cut from the crystal at rev-vdW-DF2's lattice (a = 6.044, c = 4.870 Å), and is 6.3 Å thick, with its lowest 42% of atoms held and Al and Cu outermost. In rev-vdW-DF2 its surface energy is 20% above that of the lowest face that was tried, (001), at chemical potentials midway between those of the film's equilibria with its two neighbouring solids.", "dft": "Plane-wave PAW DFT in our DFT code. Each adsorbed fragment and each step was calculated alone on a slab about 11 to 14 Å wide. Learned potentials proposed poses and paths, and rev-vdW-DF2 gave the structures and the adsorbates' harmonic vibrations. r²SCAN+rVV10, optB88-vdW and RPBE are single points on those. optB88-vdW is close kin to rev-vdW-DF2, so their agreement shows little. RPBE has no dispersion, and can leave a molecule unbound on those structures, which acts as a false barrier to its landing, so its kinetics means little for bulky precursors.", "network": "The steps were listed by rule: the loss of each ligand, the scissions of small fragments, chosen transfers of H and of ligands, and the ways to volatile products. A step outside that list may be faster. A metal complex or silane that any of our cycles doses is taken only in the pose in which it lands, even where a step makes it on the face. Some have a form that is lower by 0.2 to about 2 eV, so such a step can be far too slow. A larger ligand breaks down only by the one or two routes that a rough search with the learned potential PET-MAD found easiest, and takes H in one order. That choice matters: for one Ru precursor, adding other cycles' carbon fragments cut the growth 7 to 600 times, and the precursor's own deposition thousands of times. The co-reactant by itself runs on all this cycle's steps, which depend on the precursor's ligands, so its own deposit, and whether growth counts as self-limited, can differ greatly between cycles on one face.", "rates": "Harmonic transition-state theory, on the adsorbates' own modes less a saddle's lowest, with those under 50 cm⁻¹ raised to that, and ideal gases with their full entropy. There's no tunnelling, and equivalent paths count once. Diffusion and a molecule's landing in its adsorbed state are assumed to have no barrier. An atom joins or leaves a solid, with no barrier, as a bare adatom. On a flat face a lone one usually lies well above the solid, so the last ligand may leave more easily at a real step or island. A metal atom can also do so with one of the face's O, as at a kink, and in a further run with one halogen. Either can give etching, which may or may not be real. Where DFT's layers of a compound film's own elements, or of Al or Zn, gather into islands, atoms also pass straight between those and the solids, which can speed etching as well as growth, though a step's values are a lone adatom's. Other atoms first have to leave theirs.", "simulation": "Our own mean-field rate equations, with 15 sites a nm² and nothing fitted to measurements, ran from the clean face for up to 100 cycles. Residues can go on building up for thousands, so even a growth that isn't marked as still changing may later fall, or stop. By-products never return, one with a metal, Si or B but no C or H leaves no faster than its vapour pressure in that functional allows (where it isn't also a reactant, and the calculated solids and 100 Pa of O2 can make it up; RPBE's is often many powers of ten above the others', and can give false etching), and the face keeps its structure. In a cycle, residues stay on top and block the face, and a solid that their chemical potentials favour is only noted. The precursor was also run by itself, on the steps that all its cycles on this face share, and once more with its metal's carbides, nitrides, oxides and phosphides free to grow and one atomic layer of the film within reach. Any carbon of its own can also become graphite, with no barrier, in a third such run, and in no other. In those three its own O, and its N except on a nitride, are crowded as its other fragments are. No other solid has a surface of its own, so the model can miss the growth of an oxide that ends a real window. The cycles ended sooner only where they repeated exactly, or were very slow to integrate. Any others are marked as still changing if their deposit varied by over 5% plus 0.005 atoms a nm² in the last 30, unless they swing. A swing's mean can depend on the time steps. The metal and each calculated compound of the film's two elements can grow, with no barrier to nucleation or to mixing, though a bare metal atom reaches a compound only through its pure solid, and one atomic layer of the earlier film can react in each cycle, or in the whole of a reactant's run by itself. Many windows rest on that depth. Bare foreign adatoms that are under 1e-20 a site name no solid, unless the face also holds islands of them, or bare carbon chains.", "crowding": "A fragment's binding weakens as in DFT's layers of it, or of one with the same two or more atoms other than H, and steeply beyond the densest, which a small cell can make too sharp for a large ligand. Any other, and NH3, is raised by the layer's spreading pressure times its van der Waals footprint, and if it's volatile by at most its binding. Any attraction in DFT's layers is left out, unless single atoms gather into islands. A gas with a calculated vapour pressure counts as volatile above 1e-4 Pa, a sharp switch that can itself start or stop the growth. Only this cycle's own layers lend their curves, so another cycle on this face may crowd the same fragment differently. A molecule that may lie on top of the layer takes almost no room, so one that evaporates slowly can pile up past a layer. A metal complex's saddle is raised as its reactants are, and any other by the mean of its two sides. There are no hydrogen bonds between unlike species, so NH3 and H2O are hindered too much. In 5678 of our rev-vdW-DF2 calculations of a fragment or a saddle in a layer of another, made after this rule was chosen, the mean rise was 0.52 eV, and 0.80 eV by this rule, whose mean error was 0.50 eV (77% of the rises' mean size). 40% of those layers were of O, CO, Cl or F, and 75% on pure metals. A full layer can jam, since a step's products need their whole size in it, which can give a false lack of growth. Growth can be very sensitive to those sizes: making one residue 7% smaller cut one cycle's a hundredfold, and giving fragments that differ only in H their own sizes, in place of one, moved some onsets by over 200 K, in several functionals alike. The model also assumes that H crowds only H, that bare metal atoms crowd only each other, that a co-reactant's own O, N, halogen, Si, B, Al or Zn species crowd only each other (but for O beside a halide or oxide precursor), and that all the rest crowd each other. In DFT's layers those groups do crowd each other. The assumption stands in for a real layer's defects and for reactions on top of it, so the groups' amounts can add up to more than a real face holds. One further run has a single group. Where a layer was calculated in two cells, and its lone fragment binds more strongly in the wider one than in the narrower, that gain is left out, as is any smaller repulsion."}, "checks_against_measurements": ["This model missed our pass mark against published processes (70% of each outcome right, and temperatures within 50 K, better than guessing their median and 75% in order). So did an earlier version, whose cases guided its changes. It ran at its own doses, on flat faces, and is fitted to no case, but wasn't built blind to any. Growth counted, self-limited or not, at any temperature that the paper tried, unless one foreign solid stayed favoured. The figures are rev-vdW-DF2's. Its new cases are too few for a pass. Of 6 processes that grew the metal, it grew it in 3, but all of those are just old cases with one more dose. In 6 that grew an oxide or a nitride, it grew no metal, but nothing else either. For 7 precursors, its temperatures of decomposition were a mean 219 K from the published ones (42% of the absolute temperature; +162 K with its sign), or 120 K (23%; +40 K) if their carbon can become graphite, against 85 K for guessing their median. Many of the published ones are only upper bounds, and one is disputed. On the old cases, which are no test of the changes, it grew the metal in 19 of the 24 that did (RPBE in 4, and rev-vdW-DF2 in 2 if every adsorbate crowds every other), and wrongly in 3 of the 11 that didn't. It was off by 78 K (16%; +58 K) in 18 lowest reported temperatures of growth, against 47 K for guessing, and by 267 K (50%; +255 K) in 8 of decomposition, or 126 K (24%; +37 K) with graphite, against 86 K. Temperatures outside 50 to 650 °C count as those ends, and without graphite 9 of the 15 precursors didn't decompose below 650 °C. Most of the processes that grew the metal burn the ligands of Ru, Rh or Ir, and none confirms the model's growth from a chloride, or of a silicide or an aluminide.", "The model also missed our pass mark on published processes for Co, Cu, Ni, Pt, W and four nitrides, with no silicide or aluminide among them. They were listed beforehand, but the model was then changed after runs on closely related cycles, and a few weren't calculated. In rev-vdW-DF2 it grew the metal in 13 of 15 that did (7 if every adsorbate crowds every other, and 4 in RPBE), though two of those were only a Cu precursor's own decomposition. The count stayed at 13 until more of nitrogen's steps were added, which made it 14, but that came after these results had been seen, so the gain is no test. It grew the metal in just 2 of 12 more that had been set aside as poorer tests. It grew a conducting nitride in 2 of 10 that did, and only from 450 °C. Of 28 that gave an oxide, another nitride or nothing, it wrongly grew the conductor in 11 (4 with that crowding), and nothing in 14. With O₂ or O₃ as the only co-reactant, all 12 processes of Co, Cu, Ni and W really gave oxides, but it gave the metal in 7. It was off by a mean 122 K (23% of the absolute temperature; +89 K with its sign) in 11 lowest reported temperatures of growth, most of all on the nitrides, against 79 K for guessing their median. In 11 temperatures of decomposition, many only bounds and none on Cu or Ni, it was off by 264 K (51%; +264 K), or 135 K (26%; +84 K) with graphite, against 66 K. Those figures count as 650 °C the 2 that didn't grow below that, and the 7 that didn't decompose (1 with graphite).", "Against the tabulated enthalpies of 26 whole reactions of 12 precursors (halides, carbonyls and RuO₄), for each molecule of precursor, the mean absolute error was 1.57 eV (47% of the mean size) in rev-vdW-DF2, 1.59 (47%) in r²SCAN+rVV10, 1.94 (57%) in optB88-vdW and 1.76 (52%) in RPBE. Every one was too far uphill in every method, so the methods' spread doesn't show this error. VASP repeated three of them in all but RPBE, and was a further 0.05 to 0.36 eV uphill (2% to 13% of the error). In rev-vdW-DF2, 93 differences between them of over 0.3 eV (5.1 on average) were 15% off, and 95% had the right sign. So rev-vdW-DF2 missed our pass mark (0.5 eV and 15%). For 3 that burn two precursors' ligands, the mean absolute error was 5.53 eV (8.9% of the mean size) in rev-vdW-DF2, 4.46 (7.1%) in r²SCAN+rVV10, 5.67 (9.1%) in optB88-vdW and 4.88 (7.8%) in RPBE. So rev-vdW-DF2 missed our pass mark (the same).", "Against 15 barriers of small molecules on Ru, Rh, Ir and NiAl, derived from measurements (three are those of functionals that match molecular beams, one of them RPBE), the mean absolute error was 0.41 eV (46% of the mean size) in rev-vdW-DF2, 0.50 (55%) in r²SCAN+rVV10, 0.35 (39%) in optB88-vdW and 0.16 (18%) in RPBE. On average rev-vdW-DF2 put the 7 from the gas 0.56 eV (77%) too low, the 5 splittings on the surface 0.29 eV (31%) too low and the 3 recombinations 0.28 eV (22%) too high. In rev-vdW-DF2, 29 differences between them of over 0.2 eV (0.87 on average) were 58% off, and 86% had the right sign. So rev-vdW-DF2 missed our pass mark (0.2 eV and 25%, with differences under 50% off and 85% right in sign). RPBE met it. Trends between faces are barely tested. No measured case had a halogen, a precursor or a large ligand, or was on Mo or a silicide.", "Against 9 binding energies of H, O and small molecules on Ru, Rh and Ir, derived from measurements, the mean absolute error was 0.33 eV (29% of the mean size) in rev-vdW-DF2, 0.49 (43%) in r²SCAN+rVV10, 0.33 (29%) in optB88-vdW and 0.29 (25%) in RPBE. In rev-vdW-DF2, all of them were too strong. RPBE's error is mostly that of NH₃ and two alkanes, which it binds too weakly or not at all. In rev-vdW-DF2, 7 differences between them of over 0.2 eV (0.61 on average) were 25% off, and 100% had the right sign. So rev-vdW-DF2 missed our pass mark (0.2 eV and 25%, with differences under 50% off and 85% right in sign). Trends between faces are barely tested. No measured case had a halogen, a precursor or a large ligand, or was on Mo or a compound."], "this_network": {"fragments": 112, "steps": {"with a saddle": 161, "with no saddle on their lowest proposed path": 3, "with an estimated top": 4, "dropped, since a fragment of theirs falls apart by itself": 1}, "layers": 20}, "how_steps_are_given": "Each functional's list is the reaction energy and the barrier (electronic, in eV), and log10 of the rate constant per second at 200, 300 and 400 °C. All are for the bare face, and count from reactants that lie apart, so crowding changes them. A rate is the constant times each reactant's coverage, and a landing's is for one site at its dose's pressure. The bonds and the prefactor are rev-vdW-DF2's, and the prefactor goes with the electronic barrier at 300 °C. The lists of fastest steps rank only scissions, chosen transfers and desorption, and not additions or most other reverse steps, which may be faster.", "cycle": {"simulation": "rev-vdW-DF2's at 400 °C", "outcome": "no growth of CuAl2", "route": "A closed route for one unit of film, which doesn't run at any useful rate. It's pieced together from the commonest steps in any of that simulation's cycles, with a preference for taking up a co-reactant and for ordinary by-products.", "net": {"reaction": "Cu(dmap)2(g) + [AlI3]2(g) + 3 H2(g) → CuAl2(s) + Hdmap(g) + CH3N(CH3)CH2C(CH3)O(g) + 6 HI(g)", "electronic energy, and free energy at 200, 300 and 400 °C with each gas at 1 bar, in eV": {"rev-vdW-DF2": [5.34, 2.57, 2.04, 1.53], "r²SCAN+rVV10": [6.0, 3.22, 2.7, 2.19], "optB88-vdW": [5.97, 3.19, 2.67, 2.16], "RPBE": [4.44, 1.66, 1.14, 0.62]}, "agreement": "The functionals agree on the sign at 300 °C, where they differ by up to 1.56 eV, or 73% of its mean size.", "by_other_methods": {"about": "Enthalpy at 298 K, partly from measurement. The gases and the solid's free atoms are in each method, in Gaussians, with rev-vdW-DF2's vibrations. The atoms condense by their elements' measured enthalpies of sublimation (CRC Handbook, 2000), and a compound forms from its elements in rev-vdW-DF2. It has no spin–orbit coupling, whose lowering of a heavy atom would put deposition further downhill. No rate or simulation uses it. Against the tabulated enthalpies of 12 reductions of gaseous halides and oxides by H₂, the mean absolute error was 0.46 eV (20% of the mean size) in ωB97M-V, 0.55 (23%) in ωB97M(2) and 0.35 (15%) in CCSD(T). So ωB97M-V missed our pass mark (0.5 eV and 15%). On the 26 reactions by which the slabs' methods were checked, the mean absolute error was 0.72 eV (21% of the mean size) in ωB97M-V, 0.85 (25%) in ωB97M(2) and 0.32 (9.4%) in CCSD(T). On the 3 that burn ligands, the mean absolute error was 1.68 eV (2.7% of the mean size) in ωB97M-V, 1.68 (2.7%) in ωB97M(2) and 0.32 (2.1%) in CCSD(T) (on the 1 that gave a value). No scored case had Rh or Ir.", "enthalpy_at_25_°C_eV": {"ωB97M-V": 5.72, "ωB97M(2)": 5.91}}}, "doses": [{"dose": "Cu(dmap)2", "sum": "Cu(dmap)2(g) → Cu(s) + Hdmap(g) + CH3N(CH3)CH2C(CH3)O(g)", "steps": [{"step": "Cu(dmap)2(g) → Cu(dmap)2*", "rev-vdW-DF2": [-4.11, 0.0, 3.7, 3.7, 3.6], "r²SCAN+rVV10": [-4.27, 0.0, 3.7, 3.7, 3.6], "optB88-vdW": [-4.36, 0.0, 3.7, 3.7, 3.6], "RPBE": [-2.34, 0.0, 3.7, 3.7, 3.6]}, {"step": "Cu(dmap)2* → Cu(dmap)* + dmap*, with no saddle by assumption", "note": "Many starts of Cu(dmap)2* fell apart as they relaxed on the learned potential PET-MAD, so the simulation lets it split and rejoin with no saddle, beside any path that has one. DFT didn't test that.", "reaction_energy_eV": {"rev-vdW-DF2": -1.47, "r²SCAN+rVV10": -1.61, "optB88-vdW": -1.38, "RPBE": -1.08}}, {"step": "Cu(dmap)* → Cu* + dmap*", "rev-vdW-DF2": [-0.17, 0.39, 8.9, 9.5, 10.0], "r²SCAN+rVV10": [-0.01, 0.52, 7.4, 8.3, 9.0], "optB88-vdW": [-0.21, 0.35, 9.3, 9.9, 10.3], "RPBE": [-0.08, 0.31, 9.7, 10.2, 10.6], "bonds_at_the_saddle": "Cu–N 2.96 Å", "log10_prefactor": 12.9}, {"step": "dmap* → CH3N(CH3)CH2C(CH3)O* + H*", "rev-vdW-DF2": [0.7, 1.66, -2.6, 0.2, 2.2], "r²SCAN+rVV10": [0.46, 1.66, -2.6, 0.2, 2.2], "optB88-vdW": [0.79, 1.72, -3.2, -0.3, 1.7], "RPBE": [0.86, 1.67, -2.7, 0.1, 2.1], "bonds_at_the_saddle": "C–H 2.13 Å", "log10_prefactor": 14.8}, {"step": "dmap* + H* → Hdmap*", "rev-vdW-DF2": [0.94, 1.28, 0.6, 2.9, 4.5], "r²SCAN+rVV10": [1.03, 1.44, -1.1, 1.5, 3.3], "optB88-vdW": [1.04, 1.37, -0.4, 2.1, 3.8], "RPBE": [0.78, 1.22, 1.3, 3.5, 5.0], "bonds_at_the_saddle": "O–H 1.38 Å", "log10_prefactor": 14.2}, {"step": "Hdmap* → Hdmap(g)", "rev-vdW-DF2": [1.43, 1.43, 3.9, 6.3, 8.0], "r²SCAN+rVV10": [1.63, 1.63, 1.7, 4.6, 6.5], "optB88-vdW": [1.52, 1.52, 2.9, 5.5, 7.4], "RPBE": [0.16, 0.16, 13.0, 13.1, 13.1], "log10_prefactor": 18.9}, {"step": "CH3N(CH3)CH2C(CH3)O* → CH3N(CH3)CH2C(CH3)O(g)", "rev-vdW-DF2": [2.09, 2.09, -1.0, 2.7, 5.2], "r²SCAN+rVV10": [2.41, 2.41, -4.5, -0.2, 2.8], "optB88-vdW": [2.16, 2.16, -1.9, 2.0, 4.7], "RPBE": [0.48, 0.48, 13.0, 13.1, 13.1], "log10_prefactor": 21.0}, {"step": "Cu* → Cu(s)", "reaction_energy_eV": {"rev-vdW-DF2": 0.0, "r²SCAN+rVV10": 0.02, "optB88-vdW": -0.02, "RPBE": 0.13}}]}, {"dose": "AlI3", "sum": "Cu(s) + [AlI3]2(g) → CuAl2(s) + 6 I*", "steps": [{"step": "[AlI3]2(g) → 2 AlI3*", "rev-vdW-DF2": [-2.87, 0.0, 3.1, 1.4, 0.2], "r²SCAN+rVV10": [-3.17, 0.0, 4.0, 2.5, 1.1], "optB88-vdW": [-2.91, 0.0, 3.4, 1.7, 0.4], "RPBE": [-1.19, 0.0, -0.9, -1.9, -2.6]}, {"step": "AlI3* → AlI2* + I*", "times": "2", "rev-vdW-DF2": [-0.1, 0.01, 12.2, 12.2, 12.2], "r²SCAN+rVV10": [-0.15, 0.0, 12.5, 12.4, 12.4], "optB88-vdW": [-0.08, 0.0, 12.3, 12.3, 12.3], "RPBE": [-0.17, 0.04, 11.9, 12.0, 12.0], "bonds_at_the_saddle": "Al–I 3.05 Å", "log10_prefactor": 12.3}, {"step": "AlI2* → AlI* + I*", "times": "2", "rev-vdW-DF2": [-0.23, 0.24, 9.9, 10.4, 10.7], "r²SCAN+rVV10": [-0.34, 0.19, 10.5, 10.9, 11.1], "optB88-vdW": [-0.15, 0.27, 9.6, 10.1, 10.5], "RPBE": [-0.32, 0.3, 9.3, 9.9, 10.3], "bonds_at_the_saddle": "Al–I 3.60 Å", "log10_prefactor": 12.5}, {"step": "AlI* → Al* + I*", "times": "2", "rev-vdW-DF2": [-0.2, 0.21, 10.0, 10.4, 10.6], "r²SCAN+rVV10": [-0.33, 0.15, 10.6, 10.8, 11.1], "optB88-vdW": [-0.16, 0.24, 9.6, 10.1, 10.4], "RPBE": [0.01, 0.37, 8.3, 9.0, 9.4], "bonds_at_the_saddle": "Al–I 2.83 Å", "log10_prefactor": 12.2}, {"step": "4 Cu(s) + Al* → Cu4Al(s)", "times": "1/4", "reaction_energy_eV": {"rev-vdW-DF2": -0.59, "r²SCAN+rVV10": -0.56, "optB88-vdW": -0.6, "RPBE": -0.64}}, {"step": "1/7 Cu4Al(s) + Al* → 4/7 CuAl2(s)", "times": "7/4", "reaction_energy_eV": {"rev-vdW-DF2": -0.22, "r²SCAN+rVV10": -0.14, "optB88-vdW": -0.23, "RPBE": -0.22}}]}, {"dose": "H2", "sum": "3 H2(g) + 6 I* → 6 HI(g)", "steps": [{"step": "H2(g) → H2*", "times": "3", "rev-vdW-DF2": [-0.04, 0.0, 5.8, 5.7, 5.7], "r²SCAN+rVV10": [-0.04, 0.0, 5.8, 5.7, 5.7], "optB88-vdW": [-0.06, 0.0, 5.8, 5.7, 5.7], "RPBE": [0.01, 0.01, 5.8, 5.7, 5.7]}, {"step": "H2* → 2 H*", "times": "3", "rev-vdW-DF2": [-0.45, 0.68, 3.5, 4.6, 5.3], "r²SCAN+rVV10": [-0.78, 0.42, 6.2, 6.8, 7.3], "optB88-vdW": [-0.41, 0.79, 2.3, 3.6, 4.5], "RPBE": [-0.34, 0.83, 2.0, 3.3, 4.3], "bonds_at_the_saddle": "H–H 1.23 Å", "log10_prefactor": 10.6}, {"step": "H* + I* → HI*", "times": "6", "rev-vdW-DF2": [1.68, 1.75, -4.6, -1.3, 1.0], "r²SCAN+rVV10": [2.04, 2.09, -8.2, -4.3, -1.5], "optB88-vdW": [1.67, 1.74, -4.5, -1.2, 1.1], "RPBE": [1.61, 1.64, -3.4, -0.3, 1.8], "bonds_at_the_saddle": "I–H 1.64 Å", "log10_prefactor": 14.1}, {"step": "HI* → HI(g)", "times": "6", "rev-vdW-DF2": [0.3, 0.3, 11.7, 12.1, 12.3], "r²SCAN+rVV10": [0.29, 0.29, 11.8, 12.1, 12.4], "optB88-vdW": [0.34, 0.34, 11.3, 11.7, 12.0], "RPBE": [-0.07, 0.0, 13.0, 13.1, 13.1], "log10_prefactor": 14.7}]}]}, "competing_reactions": {"fastest_steps_of_each_reactant_and_ligand": {"Cu(dmap)2*": [{"step": "Cu(dmap)2* → Cu(dmap)* + dmap*, with no saddle by assumption", "values": "as above"}, {"step": "Cu(dmap)2* → Cu(dmap)* + dmap*", "rev-vdW-DF2": [-1.47, 0.22, 9.9, 10.3, 10.6], "r²SCAN+rVV10": [-1.61, 0.17, 10.4, 10.7, 10.9], "optB88-vdW": [-1.38, 0.21, 9.9, 10.3, 10.6], "RPBE": [-1.08, 0.31, 8.9, 9.5, 9.9], "bonds_at_the_saddle": "Cu–N 2.89 Å", "log10_prefactor": 12.2}, {"step": "Cu(dmap)2* + H* → Cu(dmap)* + Hdmap*", "note": "Its top isn't a converged saddle, but is held where a learned potential's was.", "rev-vdW-DF2": [-0.53, 5.1, 6.5, 7.5], "r²SCAN+rVV10": [-0.58, 0.79, 4.7, 6.1, 7.1], "optB88-vdW": [-0.35, 0.79, 4.7, 6.2, 7.2], "RPBE": [-0.3, 0.79, 4.7, 6.1, 7.1], "log10_prefactor": 13.1}, {"step": "Cu(dmap)2* → Cu(dmap)2(g)", "rev-vdW-DF2": [4.11, 4.11, -24.9, -17.5, -12.3], "r²SCAN+rVV10": [4.27, 4.27, -26.6, -18.9, -13.5], "optB88-vdW": [4.36, 4.36, -27.5, -19.6, -14.1], "RPBE": [2.34, 2.34, -6.1, -1.9, 1.0], "log10_prefactor": 18.7}], "AlI3*": [{"step": "AlI3* → AlI2* + I*", "values": "as above"}, {"step": "AlI3* → AlI3(g)", "rev-vdW-DF2": [1.94, 1.94, -3.1, 0.4, 2.7], "r²SCAN+rVV10": [2.15, 2.15, -5.3, -1.5, 1.1], "optB88-vdW": [1.97, 1.97, -3.4, 0.1, 2.5], "RPBE": [0.91, 0.91, 7.9, 9.4, 10.4], "log10_prefactor": 17.4}], "H2*": [{"step": "H2* → H2(g)", "rev-vdW-DF2": [0.04, 0.04, 11.5, 11.4, 11.4], "r²SCAN+rVV10": [0.04, 0.04, 11.6, 11.5, 11.4], "optB88-vdW": [0.06, 0.06, 11.4, 11.3, 11.3], "RPBE": [-0.01, 0.0, 12.1, 11.9, 11.7], "log10_prefactor": 11.8}, {"step": "H2* → 2 H*", "values": "as above"}], "dmap*": [{"step": "dmap* → CH3CHCH2N(CH3)CH3* + O*", "rev-vdW-DF2": [-0.69, 1.14, 2.2, 4.1, 5.5], "r²SCAN+rVV10": [-0.81, 0.94, 4.3, 5.9, 7.0], "optB88-vdW": [-0.81, 1.12, 2.5, 4.3, 5.7], "RPBE": [-0.42, 1.17, 1.9, 3.9, 5.3], "bonds_at_the_saddle": "C–O 2.32 Å", "log10_prefactor": 14.2}, {"step": "dmap* → CH3N(CH3)CH2C(CH3)O* + H*", "values": "as above"}, {"step": "dmap* → CH3N(CH2)CH2CH(CH3)O* + H*", "rev-vdW-DF2": [0.52, 1.68, -3.5, -0.6, 1.4], "r²SCAN+rVV10": [0.41, 1.48, -1.4, 1.1, 2.9], "optB88-vdW": [0.52, 1.79, -4.6, -1.6, 0.6], "RPBE": [0.57, 1.87, -5.5, -2.3, 0.0], "bonds_at_the_saddle": "C–H 1.64 Å", "log10_prefactor": 14.1}]}, "the_precursor_alone": {"about": "One dose and purge of the precursor on the clean face at 400 °C, in rev-vdW-DF2's simulation.", "gases_given_off_less_taken_up_per_nm2": {"Cu(dmap)2(g)": -28, "Hdmap(g)": 24, "CH3N(CH3)CH2C(CH3)O(g)": 14, "CH3CHCHN(CH3)CH3(g)": 13, "CH3CHCH2(g)": 2.2, "H2(g)": 1.9, "CH3NCH2(g)": 1.7}, "left_on_each_nm2": {"O*": 15, "Cu*": 6.5, "Al(dmap)*": 2.5}, "one_of_its_routes": "1/5 CuAl2(s) + Cu(dmap)2(g) → 2/5 Cu3Al(s) + Hdmap(g) + CH3N(CH3)CH2C(CH3)O(g)", "steps": [{"step": "Cu(dmap)2(g) → Cu(dmap)2*", "values": "as above"}, {"step": "Cu(dmap)2* → Cu(dmap)* + dmap*, with no saddle by assumption", "values": "as above"}, {"step": "Cu(dmap)* → Cu* + dmap*", "values": "as above"}, {"step": "dmap* → CH3N(CH3)CH2C(CH3)O* + H*", "values": "as above"}, {"step": "dmap* + H* → Hdmap*", "values": "as above"}, {"step": "Hdmap* → Hdmap(g)", "values": "as above"}, {"step": "CH3N(CH3)CH2C(CH3)O* → CH3N(CH3)CH2C(CH3)O(g)", "values": "as above"}, {"step": "Cu* → Cu(s)", "values": "as above"}, {"step": "3/5 CuAl2(s) → 1/5 Cu3Al(s) + Al*", "times": "1/3", "reaction_energy_eV": {"rev-vdW-DF2": 0.17, "r²SCAN+rVV10": 0.07, "optB88-vdW": 0.18, "RPBE": 0.17}}, {"step": "3 Cu(s) + Al* → Cu3Al(s)", "times": "1/3", "reaction_energy_eV": {"rev-vdW-DF2": -0.78, "r²SCAN+rVV10": -0.77, "RPBE": -0.78}}]}, "by_thermodynamics": {"about": "Each reactant's most favourable overall reaction by itself or with the film, whatever its rate, among the calculated solids and this network's gases, by rev-vdW-DF2's free energy at 300 °C.", "Cu(dmap)2": {"reaction": "53/3 CuAl2(s) + Cu(dmap)2(g) → 2/3 Al2O3(s) + 10/3 Al4C3(s) + 56/3 CuAl(s) + 2 AlN(s) + 12 H2(g)", "electronic energy, and free energy at 200, 300 and 400 °C with each gas at 1 bar, in eV": {"rev-vdW-DF2": [-14.65, -22.4, -23.42, -24.47], "r²SCAN+rVV10": [-16.7, -24.45, -25.47, -26.52], "optB88-vdW": [-17.44, -25.18, -26.21, -27.25], "RPBE": [-9.52, -17.27, -18.29, -19.34]}, "agreement": "The functionals agree on the sign at 300 °C, where they differ by up to 7.92 eV, or 34% of its mean size."}, "AlI3": "none", "H2": "none"}, "decomposition_in_the_gas": {"method": "Single points in Gaussian bases in our DFT code, on PBE0-D3(BJ) structures, for the single steps that a search with the learned potential OrbMol-v2 found likeliest. Saddles have transition-state theory's rates, and bonds that break without one a ceiling, from rejoining at every collision. The rates are for 10 Pa of the vapour in 100 Pa of N2, and are forward ones alone, so less is lost where the products rejoin. Surfaces, chains and routes of several steps aren't counted, and can be far faster. Against 5 measured rates of silanes' and aluminium alkyls' eliminations at high pressure, the rates were off by a mean factor of 18.1 in ωB97M-V, 19.8 in PBE0-D3(BJ) and 86.0 in r²SCAN-D4. As free-energy barriers, in ωB97M-V, 8 differences between them of over 0.2 eV (0.68 on average) were 29% off, and 100% had the right sign. So ωB97M-V missed our pass mark (tenfold, with differences under 50% off and 85% right in sign). No transition metal's rate was checked, nor the slowing at low pressure. These rates aren't in the simulation.", "Cu(dmap)2": {"fastest_at_400_°C": "Cu(dmap)2 → CuH(dmap) + CH3N(CH3)CH2C(CH3)O", "log10 of the calculated channels' forward rate per second at 200, 300 and 400 °C": {"ωB97M-V": [-3.4, -0.4, 1.7], "PBE0-D3(BJ)": [-2.5, 0.4, 2.4], "r²SCAN-D4": [-1.3, 1.3, 3.2], "ωB97M(2)": [-3.2, -0.2, 1.9]}}, "AlI3": {"fastest_at_400_°C": "AlI3 → AlI2 + I", "log10 of a ceiling on the calculated channels' forward rate per second at 200, 300 and 400 °C": {"ωB97M-V": [-21.0, -15.3, -11.3], "PBE0-D3(BJ)": [-20.9, -15.2, -11.2], "r²SCAN-D4": [-20.4, -14.8, -10.9], "ωB97M(2)": [-22.0, -16.1, -12.0], "CCSD(T)": [-21.9, -16.1, -12.0]}, "notes_on_the_results": {"doubts": ["The splitting of Al2I6 isn't counted as decomposition. In ωB97M-V, 14.1% of the formula units in 10 Pa are single AlI3 at 100 °C, and 100% at 400 °C. The total lacks their reactions with each other, and the oligomers' own channels."]}}, "H2": {"fastest_at_400_°C": "H2 → 2 H", "log10 of a ceiling on the calculated channels' forward rate per second at 200, 300 and 400 °C": {"ωB97M-V": [-39.8, -31.6, -25.8], "PBE0-D3(BJ)": [-38.0, -30.1, -24.5], "r²SCAN-D4": [-39.4, -31.3, -25.6], "ωB97M(2)": [-39.8, -31.6, -25.8], "CCSD(T)": [-40.2, -31.9, -26.1]}}}}, "simulated_growth": {"about": "Simulated every 25 °C. Growth is the metal's atoms a nm² in the last cycle, and counts from 0.15. It's unlimited, as in chemical vapour deposition, if it's over 30 or if a dose of the precursor by itself still deposits over a quarter as much after 200 to 1,900 s of it, on the shared steps, which lack any traps or routes that this cycle's add. That deposit may then still be changing, by tenfold or more. What one reactant deposits otherwise is named at about that share, and etching is a net loss of the metal. Such rates assume an endless supply of gas. Self-limited growth needn't be saturated, since the cycle may clear the residues that stop a reactant by itself. A window is where growth is self-limited, the metal's share of the deposit is within 9 at.% of the film's, the precursor doesn't go on depositing with its residues, and no foreign solid is named. One is named only if it's favoured at the end of every dose (in unlimited growth, of the precursor's), among the elements and the incomplete set of compounds, nearly all binary, that were calculated. The face also has to hold over one atom a nm² of each of its foreign elements, even if only in whole ligands, so a solid may be favoured within a window too. Of several, the one that gains most for each of its atoms is named, though another may be more stable. Wherever growth passed those tests as self-limited, up to five cycles were also run with the precursor's dose 100 times as long, and likewise with that of any co-reactant with Al or Zn. The precursor's part of a deposit is its metal, and that co-reactant's is all the rest. Unless that part was then under 4.5 atoms a nm², or under 7.5 times the usual growth, whole runs followed with the dose 10 and 100 times as long, and one that swings gives its mean. A rise from one length to the next is steep if each usual dose's length adds over 0.15 atoms a nm², and over a quarter of the usual growth. Growth doesn't count as self-limited where that part passes 45 atoms a nm² (80 for the precursor on a metal, with a co-reactant of Si or B, or with one of Al or Zn where the precursor alone deposits under 0.15) with or after a steep rise, even if it then levels off. Where the hundredfold dose gave under 45, but over 13.5 and over 22.5 times the usual growth, a dose 1,000 times as long was run too, which counts only if its own rise is steep. All those runs start from the clean face, which a longer dose can poison sooner, so a rise can be missed. The amounts are given up to 400 °C, and not for the further runs. All four functionals put every checked deposition from a halide, a carbonyl or RuO4 too far uphill, by about half of its enthalpy's mean size, so a lack of growth, or etching, may be false even where they agree.", "doubt": "As the precursor lands, a ligand already lets go of much of its hold on the metal, so its binding includes that, and its first barriers aren't those of the whole molecule. Whether a search finds such a form is partly chance, and can make similar precursors' binding differ by over 2 eV. The precursor's carbon has no sink in the model's main runs, so any that stays shuts the face, and limits the growth by assumption. A lack of deposition by the precursor alone, or a window's upper end, is therefore no sign that it's stable. In the other limit, if its carbon can also become graphite with no barrier, which may be too easy, the precursor alone still stops up to 650 °C in rev-vdW-DF2. Other residues, or fragments that don't reach bare C, can still shut the face, so that is no sign of stability either. Up to 400 °C the film is etched as CuI in only some functionals (350 to 400 °C in RPBE), so that may be their error. At 350 °C that gas's vapour pressure is about 1e-5 Pa in rev-vdW-DF2, 1e-9 Pa in r²SCAN+rVV10, 1e-6 Pa in optB88-vdW and 1e2 Pa in RPBE. Near or below the simulated amounts of Cu*, dmap*, I* and O*, DFT's layers rebuild the face or react, so their saturation is unsure, and a real face may go on reacting.", "rev-vdW-DF2": {"outcomes": {"50 to 125 °C": "no growth of CuAl2, with solid C favoured", "150 to 250 °C": "no growth of CuAl2", "275 to 325 °C": "no growth of CuAl2, with solid Al2O3 favoured", "350 to 475 °C": "no growth of CuAl2", "500 °C": "etching", "525 °C": "etching, with solid Al2O3 favoured", "550 °C": "etching, with solid Al2O3 favoured; a dose converts or removes nearly all of the main solid within reach, so the amounts may depend on that assumed depth", "575 to 650 °C": "etching; a dose converts or removes nearly all of the main solid within reach, so the amounts may depend on that assumed depth"}, "°C": [100, 150, 200, 250, 300, 350, 400], "Cu in a cycle": [-0.011, 0.091, 0.12, 0.047, 0.028, 0.013, 0], "Al in a cycle": [-0.022, 0, 0, 0, 0, 0, 0], "Cu from the precursor alone, with no sink for its carbon": [0, 0.012, 0.027, 0.027, 0.024, 0.013, 0.027], "Cu from the precursor alone, if its residues can form solids, and its carbon graphite, with no barrier": [0, 0.012, 0.027, 0.028, 0.026, 0.014, 0.0084], "still_changing_in_the_last_cycle": "200 to 325 °C", "earlier_cycles_that_did_grow_where_the_last_doesn't,_if_ten_or_more": {"125 °C": 14, "150 °C": 34, "175 °C": 17, "200 °C": 62, "225 °C": 52, "250 °C": 27, "275 °C": 20, "300 °C": 18, "325 °C": 13, "350 °C": 10}, "C left in broken ligands by its first dose": [0.4, 1.0, 1.1, 0.012, 0.0088, 0.02, 0.034], "at_400_°C_where_the_cycles_give_no_growth": {"left_on_each_nm2": {"O*": 15, "Cu*": 6.5, "I*": 3.5, "CuI*": 0.47}, "most_limiting_step": "None was confirmed. Making Cu(dmap)2* → Cu(dmap)* + dmap* ten times faster both ways raises the growth a few cycles later from 0.0052 to 0.038, the most of 16 tried that pile up no residue, but that gain fades. Over the last 20 of 200 more cycles the mean growth is 0.0029 with that haste, and 3.1e-05 without. No other step was followed so long."}}, "r²SCAN+rVV10": {"outcomes": {"50 °C": "no growth of CuAl2, with solid Al2O3 favoured", "75 to 100 °C": "no growth of CuAl2, with solid C favoured", "125 to 150 °C": "self-limited growth, off the film's composition, with solid Al2O3 favoured", "175 °C": "no growth of CuAl2, with solid Al2O3 favoured", "200 °C": "no growth of CuAl2", "225 to 650 °C": "no growth of CuAl2, with solid Al2O3 favoured"}, "°C": [100, 150, 200, 250, 300, 350, 400], "Cu in a cycle": [0.069, 0.41, 0.032, 0, 0, 0.01, 0.017], "Al in a cycle": [0, 0, 0, 0, 0, 0, 0.021], "Cu from the precursor alone, with no sink for its carbon": [0, 0.025, 0, 0, 0, 0, 0], "Cu from the precursor alone, if its residues can form solids, and its carbon graphite, with no barrier": [0, 0.025, 0, 0, 0, 0, 0], "still_changing_in_the_last_cycle": "50 to 75, 125 to 175, 400 and 475 to 625 °C", "earlier_cycles_that_did_grow_where_the_last_doesn't,_if_ten_or_more": {"50 °C": 11, "75 °C": 24, "100 °C": 18, "175 °C": 82, "200 °C": 11}, "C left in broken ligands by its first dose": [0.65, 1.4, 2.4, 0.33, 0, 0.0056, 0.0093], "at_100_°C_where_the_cycles_give_no_growth": {"left_on_each_nm2": {"O*": 12, "Cu*": 6.5, "I*": 6.4, "H*": 4.2}, "most_limiting_step": "dmap* + H* → Hdmap*, in the dose and purge of Cu(dmap)2. Its barrier on the bare face is 1.44 eV. Made ten times faster both ways, it raises the growth a few cycles later from 0.069 to 0.43, the most of 4 tried that pile up no residue. Over the last 20 of 200 more cycles the mean growth is 0.42 with that haste, and 0.067 without."}}, "optB88-vdW": {"outcomes": {"50 °C": "no growth of CuAl2, with solid Al2O3 favoured", "75 to 125 °C": "no growth of CuAl2, with solid C favoured", "150 to 200 °C": "no growth of CuAl2", "225 to 250 °C": "self-limited growth, off the film's composition", "275 to 450 °C": "no growth of CuAl2", "475 to 500 °C": "etching", "525 to 650 °C": "etching; a dose converts or removes nearly all of the main solid within reach, so the amounts may depend on that assumed depth"}, "°C": [100, 150, 200, 250, 300, 350, 400], "Cu in a cycle": [0, 0.028, 0.1, 0.29, 0.037, 0.013, 0], "Al in a cycle": [0, 0, 0, 0, 0, 0, 0], "Cu from the precursor alone, with no sink for its carbon": [0, 0.03, 0.063, 0.026, 0.016, 0.028, 0.016], "Cu from the precursor alone, if its residues can form solids, and its carbon graphite, with no barrier": [0, 0.03, 0.063, 0.027, 0.016, 0.015, 0.0085], "atoms a nm² in a cycle with longer doses of Cu(dmap)2": {"225 °C, where a longer dose's amounts are still changing": {"times as long": [1, 10, 100], "Cu": [0.23, 0.48, 0.27]}, "250 °C, where a longer dose's amounts are still changing": {"times as long": [1, 10, 100], "Cu": [0.29, 0.16, 0.088]}}, "still_changing_in_the_last_cycle": "125 to 150 and 225 to 325 °C", "earlier_cycles_that_did_grow_where_the_last_doesn't,_if_ten_or_more": {"150 °C": 38, "175 °C": 22, "200 °C": 20, "275 °C": 93, "300 °C": 45, "325 °C": 22, "350 °C": 12}, "C left in broken ligands by its first dose": [0, 4.8, 4.0, 0.026, 0, 0.015, 0.031], "at_200_°C_where_the_cycles_give_no_growth": {"left_on_each_nm2": {"O*": 14, "Cu*": 6.5, "I*": 5.1, "CuI*": 0.089}, "most_limiting_step": "dmap* → CH3N(CH3)CH2C(CH3)O* + H*, in the dose and purge of Cu(dmap)2. Its barrier on the bare face is 1.72 eV. Made ten times faster both ways, it raises the growth a few cycles later from 0.099 to 0.74, the most of 5 tried that pile up no residue. Over the last 20 of 200 more cycles the mean growth is 0.64 with that haste, and 0.086 without."}}, "RPBE": {"outcomes": {"50 to 75 °C": "no growth of CuAl2, with solid Al2O3 favoured", "100 to 125 °C": "no growth of CuAl2, with solid C favoured", "150 to 325 °C": "no growth of CuAl2, with solid Al2O3 favoured", "350 °C": "etching, with solid Al2O3 favoured", "375 °C": "etching, with solid Al2O3 favoured; a dose converts or removes nearly all of the main solid within reach, so the amounts may depend on that assumed depth", "400 to 650 °C": "etching; a dose converts or removes nearly all of the main solid within reach, so the amounts may depend on that assumed depth"}, "°C": [100, 150, 200, 250, 300, 350, 400], "Cu in a cycle": [0, 0, 0.0065, 0, -0.026, -0.49, -5.0], "Al in a cycle": [0, 0, 0, 0, -0.051, -0.97, -10], "Cu from the precursor alone, with no sink for its carbon": [0.029, 0, 0, 0, 0, 0, 0], "Cu from the precursor alone, if its residues can form solids, and its carbon graphite, with no barrier": [0.023, 0, 0, 0, 0, 0, 0], "still_changing_in_the_last_cycle": "125 °C", "earlier_cycles_that_did_grow_where_the_last_doesn't,_if_ten_or_more": {"150 °C": 30}, "C left in broken ligands by its first dose": [0.006, 0.0095, 0.015, 0, 0, 0, 0], "at_325_°C_where_the_cycles_give_no_growth": {"left_on_each_nm2": {"O*": 13, "Cu*": 6.6, "CuI*": 0.97, "I*": 0.77}}}, "rev-vdW-DF2, if every adsorbate crowds every other": {"50 to 150 °C": "no growth of CuAl2, with solid Al2O3 favoured", "175 °C": "no growth of CuAl2, with solid C favoured", "200 to 650 °C": "no growth of CuAl2, with solid Al2O3 favoured"}, "rev-vdW-DF2, if a metal atom can join or leave the film with one halogen, as at a kink": {"50 to 125 °C": "no growth of CuAl2, with solid C favoured", "150 to 250 °C": "no growth of CuAl2", "275 to 325 °C": "no growth of CuAl2, with solid Al2O3 favoured", "350 to 475 °C": "no growth of CuAl2", "500 °C": "etching", "525 °C": "etching, with solid Al2O3 favoured", "550 °C": "etching, with solid Al2O3 favoured; a dose converts or removes nearly all of the main solid within reach, so the amounts may depend on that assumed depth", "575 to 650 °C": "etching; a dose converts or removes nearly all of the main solid within reach, so the amounts may depend on that assumed depth"}}, "one_simulated_cycle": {"about": "Cycle 100 of rev-vdW-DF2's simulation at 400 °C, on each nm². Only the largest amounts are given.", "doses": [{"dose": "Cu(dmap)2", "gases_given_off_less_taken_up": {"CH3N(CH3)CH2C(CH3)O(g)": 0.012, "Cu(dmap)2(g)": -0.0084}, "left_after_its_purge": {"O*": 15, "Cu*": 6.5, "I*": 3.5, "CuI*": 0.47}, "change_in_solids": {}}, {"dose": "AlI3", "gases_given_off_less_taken_up": {"AlI(g)": 1.3, "AlI3(g)": -1.3, "I2(g)": 0.53, "I(g)": 0.089}, "left_after_its_purge": {"O*": 15, "Cu*": 6.5, "I*": 5.0, "CuI*": 0.42}, "change_in_solids": {"Cu(s)": 0.044}}, {"dose": "H2", "gases_given_off_less_taken_up": {"HI(g)": 1.4, "H2(g)": -0.68, "I2(g)": 0.019, "I(g)": 0.0058}, "left_after_its_purge": {"O*": 15, "Cu*": 6.5, "I*": 3.5, "CuI*": 0.47}, "change_in_solids": {"Cu(s)": -0.048}}]}, "simulated_window_up_to_400_°C": {"rev-vdW-DF2": "none", "r²SCAN+rVV10": "none", "optB88-vdW": "none", "RPBE": "none", "agreement": "No functional has one.", "rev-vdW-DF2, if every adsorbate crowds every other": "none", "rev-vdW-DF2, if a metal atom can join or leave the film with one halogen, as at a kink": "none", "self-limited growth, without the window's other conditions": {"rev-vdW-DF2": "none", "r²SCAN+rVV10": "125 to 150 °C", "optB88-vdW": "225 to 250 °C", "RPBE": "none"}}}